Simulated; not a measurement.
{"molecule": "HfCl2(NH2)2", "what": "How diamidodichlorohafnium ionises, takes up an electron and breaks into ions, in the gas", "formula": "H4Cl2HfN2", "ligands": {"NH2": "amido"}, "about": "Each species is calculated as one molecule in vacuum, in its lowest form found. Molecules are chosen to fill series, and some have never been made.", "series": ["The ions of MCl2(NH2)2, in the gas", "The ions of Hf(NH2)2X2, in the gas", "The ions of HfCl2X2, in the gas", "The ions of HfClₙ(NH2)2, in the gas", "The ions of HfCl₄₋ₙ(NH2)ₙ, in the gas", "The ions of HfCl2(NH2)ₙ, in the gas", "Ions by the loss of Cl from MCl2(NH2)2, in the gas", "Ions by the loss of X from Hf(NH2)2X2, in the gas", "Ions by the loss of Cl from HfCl2X2, in the gas", "Ions by the loss of Cl from HfCl₄₋ₙ(NH2)ₙ, in the gas", "Ions by the loss of Cl from HfCl2(NH2)ₙ, in the gas", "Ions by the loss of NH2 from MCl2(NH2)2, in the gas", "Ions by the loss of NH2 from Hf(NH2)2X2, in the gas", "Ions by the loss of X from HfCl2X2, in the gas", "Ions by the loss of NH2 from HfClₙ(NH2)2, in the gas", "Ions by the loss of NH2 from HfCl₄₋ₙ(NH2)ₙ, in the gas"], "method": {"program": "PySCF 2.15.1, with density fitting. Our own code converges most of its orbitals, by direct minimisation, moves the atoms, and does some of its sums in a faster order.", "structures": "Relaxed in ωB97X-D3(BJ) and def2-TZVP (def2-SVP on C and H past 12 atoms), with core potentials beyond Kr, and with diffuse s and p functions for an anion. Differences of its forces gave the harmonic vibrations. Hirshfeld's charges and spins rest on spherical, spin-restricted Hartree–Fock atoms in their ground configurations, with fractional fillings.", "search": "A neutral's shapes, conformers and spins were searched with the learned potential OrbMol-v2, and then with DFT. Each ion was relaxed in its likely spins, first in def2-SVP, from the neutral's structure, from forms that the potential proposed and, with up to 8 atoms, from stretched and bent ones. It's the lowest form that any start reached, even if its bonds changed. Other isomers weren't searched for, and may lie lower.", "energies": "Differences of single points on those structures, with all electrons and scalar relativity (X2C), in x2c-TZVPPall with diffuse s, p and d functions (on H, x2c-TZVPall with a diffuse s). Each electronic state is the lowest found in ωB97X-D3(BJ), and the other methods start from it. Open shells are unrestricted, and so is a singlet where that was found to lower it. The main method is ωB97M-V, whose VV10 term is added after convergence, and B2GP-PLYP is a double hybrid. Each species has the spin that is lowest in ωB97M-V, unless all three other functionals put another lower. PBE0, and r²SCAN more so, tend to spread a hole or an extra electron too widely, which makes such ions too stable. An anion counts only if it holds its electron, in ωB97M-V and at its own structure, since the energy of one that doesn't depends on the basis.", "CCSD(T)": "On BHandHLYP's determinant of the same state, in x2c-QZVPPall with diffuse s to f functions (on H, x2c-TZVPPall with diffuse s and p). The empty orbitals are cut to the natural ones with fillings over about 10⁻⁴, and MP2 adds the rest. The valence is correlated, with the outer core of groups 1 to 12 and the filled d shell of groups 13 and 14. It isn't extrapolated to a complete basis.", "shared_terms": "Every method's value includes the same spin–orbit shift, from two-component X2C with Boettger's screening, in a split-valence basis, with 30% exact and 70% non-collinear Slater exchange, whose spin part is scaled where a transition metal's spin would otherwise change. In tests that scaling itself lowered a state by up to 0.14 eV (2% of an ionisation energy), and which states had it isn't recorded. The shift can also miss much of a degenerate level's lowering, which matters most in small radicals of heavy metals. Adiabatic values and thresholds are for 0 K, with the same unscaled zero-point energies. Vertical ones have none. An affinity is positive where the anion lies below the neutral.", "neutrals_whose_search_was_refined_in_PBE0-D3(BJ)_in_dft": ["HfCl2(NH2)2", "HfCl(NH2)2", "HfCl2(NH2)", "NH2"]}, "checks_against_measurements": ["On 24 measured vertical ionisation energies of transition metals' compounds (d⁰ and d¹⁰ halides and oxides, metallocenes and two carbonyls), ωB97M-V is off by a mean of 0.22 eV (2.3%), which passes the limit of 5% that was set beforehand, as do its trends. It had no case like this one, so this counts as unchecked.", "On 23 measured adiabatic ionisation energies of transition metals' compounds (small oxides, carbonyls, Cp compounds and three monofluorides), ωB97M-V is off by a mean of 0.22 eV (2.9%), which passes the limit of 5% that was set beforehand, as do its trends. It had no case like this one, so this counts as unchecked.", "On 36 measured adiabatic electron affinities of transition metals' compounds (mostly oxides and carbonyls, with only two halides), ωB97M-V is off by a mean of 0.20 eV (9.8%), which passes the limit of 12% that was set beforehand, as do its trends. It had no case like this one, so this counts as unchecked.", "On 14 measured vertical detachment energies (two thirds of them of metal halides' closed-shell anions), ωB97M-V is off by a mean of 0.13 eV (2.7%), but that is too few to judge. It gave no value for 1 more. Its mean signed error is -2.0%, and its largest is 0.22 eV. Its differences between related molecules are 17% off, and 5 of the 5 that are clearly not zero have the right sign. The other methods' mean errors are PBE0-D3(BJ) 11.1% on 14, r²SCAN-D4 15.0% on 14, B2GP-PLYP-D3(BJ) 5.4% on 14, CCSD(T) 1.2% on 14.", "On 16 measured thresholds of dissociative ionisation (of halomethanes, three hydrides and three carbonyls), ωB97M-V is off by a mean of 0.25 eV (2.1%), which passes the limit of 3% that was set beforehand, as do its trends. It had no case like this one, so this counts as unchecked.", "Vertical affinities and the other thresholds have no check of their own."], "check_of_the_search": "120 of these molecules, of up to 25 atoms, were drawn at random and calculated again from other starts, with twice the search. Of 63 main-group ones, 59 kept their ionisation energies and adiabatic affinity within 0.05 eV (about 0.5% of an ionisation energy), and in 1 a value changed by over 0.2 eV or only one search found the ion. Of 57 with a transition metal, 54 kept their ionisation energies and adiabatic affinity within 0.05 eV (about 0.5% of an ionisation energy), and in none a value changed by over 0.2 eV or only one search found the ion.", "check_in_a_second_code": "Psi4 1.11 repeated ωB97M-V's single points for 56 small molecules drawn at random, from its own first guess and with no search for the electronic state. Of 99 adiabatic ionisation energies and affinities, 88 agree within 0.02 eV (about 0.2% of an ionisation energy, or 1% of an affinity), and 9 differ by over 0.1 eV. In 8 of those Psi4's total energies are the higher, as they would be if it stopped in a higher state. The median difference is 0.3 meV. ", "ionisation": {"vertical_ionisation_energy": {"eV": {"ωB97M-V": 9.94, "PBE0-D3(BJ)": 9.68, "r²SCAN-D4": 9.43, "B2GP-PLYP-D3(BJ)": 9.88, "CCSD(T)": 9.97}, "agreement": "They agree on its sign, and span 0.54 eV (5% of ωB97M-V's).", "of_which_eV": {"spin–orbit": 0.0}}, "adiabatic_ionisation_energy": {"eV": {"ωB97M-V": 9.23, "PBE0-D3(BJ)": 8.96, "r²SCAN-D4": 8.82, "B2GP-PLYP-D3(BJ)": 9.17, "CCSD(T)": 9.24}, "agreement": "They agree on its sign, and span 0.42 eV (5% of ωB97M-V's).", "of_which_eV": {"zero-point": 0.01, "spin–orbit": 0.01}}, "the_ion's_relaxation_from_the_neutral's_structure_in_ωB97M-V_eV": -0.73, "the_orbital_that_is_emptied_in_ωB97M-V": {"percent_on": {"N 2p": 80, "Cl 3p": 12, "Hf 5d": 6}, "rms_radius_Å": 1.6, "without_that_electron_it_is_a": "doublet"}}, "attachment": {"adiabatic_electron_affinity": {"eV": {"ωB97M-V": 0.2, "PBE0-D3(BJ)": 0.16, "r²SCAN-D4": 0.2, "B2GP-PLYP-D3(BJ)": 0.17, "CCSD(T)": 0.27}, "agreement": "They agree on its sign, and span 0.11 eV (55% of ωB97M-V's).", "of_which_eV": {"zero-point": 0.02, "spin–orbit": -0.04}}, "anion's_vertical_detachment_energy": {"eV": {"ωB97M-V": 1.72, "PBE0-D3(BJ)": 1.74, "r²SCAN-D4": 1.78, "B2GP-PLYP-D3(BJ)": 1.68, "CCSD(T)": 1.71}, "agreement": "They agree on its sign, and span 0.10 eV (6% of ωB97M-V's).", "of_which_eV": {"spin–orbit": 0.01}}, "the_extra_electron's_orbital_in_the_relaxed_anion_in_ωB97M-V": {"percent_on": {"Hf 5d": 59, "Hf 6s": 29, "beyond the free atoms' filled and partly filled shells": 6}, "rms_radius_Å": 1.9, "without_that_electron_it_is_a": "singlet"}, "notes": ["At the neutral's structure, HfCl2(NH2)2⁻ isn't bound in these calculations, so no vertical affinity is given.", "With its dipole of 3.1 D in ωB97M-V, the neutral may hold an electron very weakly at its own structure, farther out than these bases reach."]}, "breaking": {"a_threshold_is": "The least energy that an electron has to bring, for two parts at rest in their lowest forms. An ion can appear later than that, since no barrier or rate of breaking is calculated, and attachment happens only at the molecule's resonances, which aren't calculated either. A negative threshold means that the step gives out energy. To break a bond into neutrals or an ion pair, an electron usually has to excite the molecule first, which can take several eV more than the energy given. Only the breaks that are listed were calculated, and another, such as one within a ligand or the loss of H2 or HX, may need less.", "breaks": [{"parts": [{"species": "HfCl(NH2)2", "name": "diamidochlorohafnium", "spins": {"HfCl(NH2)2": "doublet", "HfCl(NH2)2⁺": "singlet", "HfCl(NH2)2⁻": "singlet"}, "in_ωB97M-V_eV": {"adiabatic ionisation energy": 6.42, "adiabatic electron affinity": 0.55}}, {"species": "Cl", "name": "chlorine atom", "spins": {"Cl": "doublet", "Cl⁺": "triplet", "Cl⁻": "singlet"}, "in_ωB97M-V_eV": {"adiabatic ionisation energy": 12.99, "adiabatic electron affinity": 3.59}}], "thresholds": [{"bond dissociation energy at 0 K": "HfCl2(NH2)2 → HfCl(NH2)2 + Cl", "eV": {"ωB97M-V": 5.41, "PBE0-D3(BJ)": 5.31, "r²SCAN-D4": 5.36, "B2GP-PLYP-D3(BJ)": 5.41, "CCSD(T)": 5.34}, "agreement": "They agree on its sign, and span 0.10 eV (2% of ωB97M-V's).", "of_which_eV": {"zero-point": -0.06, "spin–orbit": -0.01}}, {"dissociative ionisation": "e⁻ + HfCl2(NH2)2 → HfCl(NH2)2⁺ + Cl + 2 e⁻", "eV": {"ωB97M-V": 11.82, "PBE0-D3(BJ)": 11.74, "r²SCAN-D4": 11.83, "B2GP-PLYP-D3(BJ)": 11.83, "CCSD(T)": 11.82}, "agreement": "They agree on its sign, and span 0.09 eV (1% of ωB97M-V's).", "of_which_eV": {"zero-point": 0.0, "spin–orbit": -0.04}, "dissociation_energy_of_HfCl2(NH2)2⁺_into_these_in_ωB97M-V_eV": 2.59}, {"dissociative ionisation": "e⁻ + HfCl2(NH2)2 → HfCl(NH2)2 + Cl⁺ + 2 e⁻", "eV": {"ωB97M-V": 18.39, "PBE0-D3(BJ)": 18.28, "r²SCAN-D4": 18.38, "B2GP-PLYP-D3(BJ)": 18.3, "CCSD(T)": 18.25}, "agreement": "They agree on its sign, and span 0.14 eV (1% of ωB97M-V's).", "of_which_eV": {"zero-point": -0.06, "spin–orbit": 0.01}, "dissociation_energy_of_HfCl2(NH2)2⁺_into_these_in_ωB97M-V_eV": 9.16}, {"dissociative attachment": "e⁻ + HfCl2(NH2)2 → HfCl(NH2)2⁻ + Cl", "eV": {"ωB97M-V": 4.86, "PBE0-D3(BJ)": 4.84, "r²SCAN-D4": 4.97, "B2GP-PLYP-D3(BJ)": 4.78, "CCSD(T)": 4.6}, "agreement": "They agree on its sign, and span 0.37 eV (8% of ωB97M-V's).", "of_which_eV": {"zero-point": -0.12, "spin–orbit": -0.02}, "dissociation_energy_of_HfCl2(NH2)2⁻_into_these_in_ωB97M-V_eV": 5.06}, {"dissociative attachment": "e⁻ + HfCl2(NH2)2 → HfCl(NH2)2 + Cl⁻", "eV": {"ωB97M-V": 1.82, "PBE0-D3(BJ)": 1.79, "r²SCAN-D4": 1.79, "B2GP-PLYP-D3(BJ)": 1.9, "CCSD(T)": 1.82}, "agreement": "They agree on its sign, and span 0.11 eV (6% of ωB97M-V's).", "of_which_eV": {"zero-point": -0.06, "spin–orbit": 0.03}, "dissociation_energy_of_HfCl2(NH2)2⁻_into_these_in_ωB97M-V_eV": 2.02}, {"ion pair": "e⁻ + HfCl2(NH2)2 → HfCl(NH2)2⁺ + Cl⁻ + e⁻", "eV": {"ωB97M-V": 8.24, "PBE0-D3(BJ)": 8.22, "r²SCAN-D4": 8.25, "B2GP-PLYP-D3(BJ)": 8.32, "CCSD(T)": 8.3}, "agreement": "They agree on its sign, and span 0.10 eV (1% of ωB97M-V's).", "of_which_eV": {"zero-point": 0.0, "spin–orbit": 0.0}}]}, {"parts": [{"species": "HfCl2(NH2)", "name": "amidodichlorohafnium", "spins": {"HfCl2(NH2)": "doublet", "HfCl2(NH2)⁺": "singlet", "HfCl2(NH2)⁻": "singlet"}, "in_ωB97M-V_eV": {"adiabatic ionisation energy": 7.09, "adiabatic electron affinity": 0.94}}, {"species": "NH2", "name": "amino radical", "spins": {"NH2": "doublet", "NH2⁺": "triplet", "NH2⁻": "singlet"}, "in_ωB97M-V_eV": {"adiabatic ionisation energy": 11.11, "adiabatic electron affinity": 0.67}}], "thresholds": [{"bond dissociation energy at 0 K": "HfCl2(NH2)2 → HfCl2(NH2) + NH2", "eV": {"ωB97M-V": 4.63, "PBE0-D3(BJ)": 4.49, "r²SCAN-D4": 4.43, "B2GP-PLYP-D3(BJ)": 4.63, "CCSD(T)": 4.58}, "agreement": "They agree on its sign, and span 0.20 eV (4% of ωB97M-V's).", "of_which_eV": {"zero-point": -0.16, "spin–orbit": 0.05}}, {"dissociative ionisation": "e⁻ + HfCl2(NH2)2 → HfCl2(NH2)⁺ + NH2 + 2 e⁻", "eV": {"ωB97M-V": 11.72, "PBE0-D3(BJ)": 11.58, "r²SCAN-D4": 11.55, "B2GP-PLYP-D3(BJ)": 11.71, "CCSD(T)": 11.71}, "agreement": "They agree on its sign, and span 0.17 eV (1% of ωB97M-V's).", "of_which_eV": {"zero-point": -0.13, "spin–orbit": 0.03}, "dissociation_energy_of_HfCl2(NH2)2⁺_into_these_in_ωB97M-V_eV": 2.49}, {"dissociative ionisation": "e⁻ + HfCl2(NH2)2 → HfCl2(NH2) + NH2⁺ + 2 e⁻", "eV": {"ωB97M-V": 15.74, "PBE0-D3(BJ)": 15.59, "r²SCAN-D4": 15.51, "B2GP-PLYP-D3(BJ)": 15.71, "CCSD(T)": 15.71}, "agreement": "They agree on its sign, and span 0.23 eV (1% of ωB97M-V's).", "of_which_eV": {"zero-point": -0.22, "spin–orbit": 0.05}, "dissociation_energy_of_HfCl2(NH2)2⁺_into_these_in_ωB97M-V_eV": 6.51}, {"dissociative attachment": "e⁻ + HfCl2(NH2)2 → HfCl2(NH2)⁻ + NH2", "eV": {"ωB97M-V": 3.69, "PBE0-D3(BJ)": 3.67, "r²SCAN-D4": 3.69, "B2GP-PLYP-D3(BJ)": 3.65, "CCSD(T)": 3.49}, "agreement": "They agree on its sign, and span 0.20 eV (5% of ωB97M-V's).", "of_which_eV": {"zero-point": -0.2, "spin–orbit": 0.04}, "dissociation_energy_of_HfCl2(NH2)2⁻_into_these_in_ωB97M-V_eV": 3.89}, {"dissociative attachment": "e⁻ + HfCl2(NH2)2 → HfCl2(NH2) + NH2⁻", "eV": {"ωB97M-V": 3.96, "PBE0-D3(BJ)": 3.95, "r²SCAN-D4": 3.9, "B2GP-PLYP-D3(BJ)": 3.98, "CCSD(T)": 3.86}, "agreement": "They agree on its sign, and span 0.12 eV (3% of ωB97M-V's).", "of_which_eV": {"zero-point": -0.17, "spin–orbit": 0.05}, "dissociation_energy_of_HfCl2(NH2)2⁻_into_these_in_ωB97M-V_eV": 4.16}, {"ion pair": "e⁻ + HfCl2(NH2)2 → HfCl2(NH2)⁺ + NH2⁻ + e⁻", "eV": {"ωB97M-V": 11.05, "PBE0-D3(BJ)": 11.04, "r²SCAN-D4": 11.02, "B2GP-PLYP-D3(BJ)": 11.06, "CCSD(T)": 10.99}, "agreement": "They agree on its sign, and span 0.07 eV (1% of ωB97M-V's).", "of_which_eV": {"zero-point": -0.14, "spin–orbit": 0.03}}]}], "notes": ["In ωB97M-V the lowest dissociative ionisation here is e⁻ + HfCl2(NH2)2 → HfCl2(NH2)⁺ + NH2 + 2 e⁻, at 11.72 eV. It's the lowest in the other methods too.", "In ωB97M-V the lowest dissociative attachment here is e⁻ + HfCl2(NH2)2 → HfCl(NH2)2 + Cl⁻, at 1.82 eV. It's the lowest in the other methods too."]}, "structures": [{"species": "HfCl2(NH2)2", "spin": "singlet", "in_ωB97X-D3(BJ)": {"parts": [{"part": "Hf", "count": 1, "Hirshfeld_charge_e": 0.72}, {"part": "Cl", "count": 2, "distances_Å": {"Hf–Cl": 2.359}, "Hirshfeld_charge_e": -0.23}, {"part": "NH2", "count": 2, "distances_Å": {"Hf–N": 2.016}, "Hirshfeld_charge_e": -0.14}], "angles_degrees": {"Cl–Hf–Cl": [113], "Cl–Hf–N": [109, 110], "N–Hf–N": [106]}, "zero_point_energy_eV": 1.405, "atoms_Å": "Hf 0.000 0.000 0.000; Cl -1.555 1.630 -0.700; Cl -0.021 -0.330 2.335; N -0.402 -1.746 -0.924; H 0.218 -2.237 -1.552; H -1.262 -2.271 -0.829; N 1.850 0.515 -0.598; H 2.067 1.111 -1.386; H 2.706 0.290 -0.108"}}, {"species": "HfCl2(NH2)2⁺", "spin": "doublet", "⟨S²⟩_in_ωB97M-V": 0.78, "starts_relaxed": {"by the learned potential": 28, "by DFT": 3}, "in_ωB97X-D3(BJ)": {"parts": [{"part": "Hf", "count": 1, "Hirshfeld_charge_e": 0.87, "Hirshfeld_spin": -0.05}, {"part": "Cl", "count": 2, "distances_Å": {"Hf–Cl": 2.298}, "Hirshfeld_charge_e": -0.1, "Hirshfeld_spin": 0.0}, {"part": "NH2", "count": 2, "distances_Å": {"Hf–N": 2.077}, "Hirshfeld_charge_e": 0.17, "Hirshfeld_spin": 0.53}], "angles_degrees": {"Cl–Hf–Cl": [124], "Cl–Hf–N": [111], "N–Hf–N": [81]}, "zero_point_energy_eV": 1.414, "atoms_Å": "Hf 0.000 0.000 0.000; Cl -1.554 1.533 -0.717; Cl 0.360 -0.538 2.205; N -0.056 -1.711 -1.176; H 0.358 -2.610 -0.933; H -0.421 -1.764 -2.126; N 1.799 0.251 -0.997; H 1.917 0.710 -1.899; H 2.695 -0.136 -0.706"}}, {"species": "HfCl2(NH2)2⁻", "spin": "doublet", "⟨S²⟩_in_ωB97M-V": 0.75, "starts_relaxed": {"by the learned potential": 28, "by DFT": 3}, "in_ωB97X-D3(BJ)": {"parts": [{"part": "Hf", "count": 1, "Hirshfeld_charge_e": 0.35, "Hirshfeld_spin": 0.89}, {"part": "Cl", "count": 2, "distances_Å": {"Hf–Cl": 2.488}, "Hirshfeld_charge_e": -0.39, "Hirshfeld_spin": 0.03}, {"part": "NH2", "count": 2, "distances_Å": {"Hf–N": 2.083}, "Hirshfeld_charge_e": -0.28, "Hirshfeld_spin": 0.03}], "angles_degrees": {"Cl–Hf–Cl": [96], "Cl–Hf–N": [90, 159], "N–Hf–N": [91]}, "zero_point_energy_eV": 1.382, "atoms_Å": "Hf 0.000 0.000 0.000; Cl 0.265 2.471 0.122; Cl 1.230 -0.292 -2.144; N -1.604 0.103 1.325; H -1.984 0.979 1.655; H -2.224 -0.651 1.584; N 0.305 -2.011 0.451; H 0.095 -2.473 1.324; H 0.868 -2.620 -0.125"}}], "run_times": ["ωB97X-D3(BJ) relaxations of a neutral species, with its vibrations, and its single points in four functionals and with spin–orbit coupling, and its ions at that structure, its Hartree–Fock orbitals and its dipole in small fields, in PySCF (9 atoms): 716 s on 8 vCPUs (AMD EPYC).", "CCSD(T) in a quadruple-zeta basis, in PySCF, 17 runs (6 to 9 atoms): 97 to 3,130 s each on 16 vCPUs (AMD EPYC, Intel Xeon).", "search over the ions' shapes, conformers and spins, with the learned potential OrbMol-v2, 4 runs (3 to 9 atoms): 16 to 50 s each on 4 vCPUs (AMD EPYC, Intel Xeon).", "ωB97X-D3(BJ) relaxations of a cation, with its vibrations, and its single points in four functionals and with spin–orbit coupling, in PySCF (9 atoms): 575 s on 8 vCPUs (AMD EPYC).", "ωB97X-D3(BJ) relaxations of an anion, with its vibrations, and its single points in four functionals and with spin–orbit coupling, in PySCF (9 atoms): 1,056 s on 8 vCPUs (Intel Xeon).", "ωB97X-D3(BJ) relaxations of a neutral species, with its vibrations, and its single points in four functionals and with spin–orbit coupling, and its ions at that structure, its Hartree–Fock orbitals and its dipole in small fields, in PySCF, 4 runs (1 to 8 atoms): 20 to 838 s each on 4 vCPUs (AMD EPYC).", "ωB97X-D3(BJ) relaxations of a cation, with its vibrations, and its single points in four functionals and with spin–orbit coupling, in PySCF, 4 runs (1 to 8 atoms): 14 to 625 s each on 4 vCPUs (AMD EPYC, Intel Xeon).", "ωB97X-D3(BJ) relaxations of an anion, with its vibrations, and its single points in four functionals and with spin–orbit coupling, in PySCF, 4 runs (1 to 8 atoms): 13 to 1,151 s each on 4 vCPUs (AMD EPYC, Intel Xeon).", "CCSD(T) in a quadruple-zeta basis, in PySCF, 6 runs (1 to 3 atoms): 6 to 10 s each on 4 vCPUs (AMD EPYC)."]}